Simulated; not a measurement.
{"material": "amorphous SiO₂/largely crystalline HfO₂ with an oxide layer of 75% Li and 25% Sc", "family": "dipole layers between amorphous silica and largely crystalline hafnia", "design": {"dopant": "Li", "codopant": "Sc", "share": 25}, "added_cations_1e14_per_cm2": {"Li": 5.44, "Sc": 1.81}, "method": "Learned potentials made this structure. NEP89 quenched the two films, and PET-MAD relaxed them, and then, with every mass set to 25 u, melted the middle of the stack at 5000 K, held it at 3200 K for 4.5 ps, cooled it to 1400 K in 9 ps and then to 100 K, and relaxed it. r²SCAN at 500 eV (PAW, Γ point, dipole correction) then relaxed it for up to 12 steps, towards 0.12 eV/Å. Atoms tagged 0 stayed where the potentials put them, and those tagged 2 moved as one body. The undoped stacks' and crystalline oxides' values were calculated beforehand in the DFT code, with the same PAW files. A threshold shift is the vacuum step of a blank, which is the same stack with a layer of HfO₂, less this stack's.", "check_against_measurements": "This method missed its check: for six elements, differences between mean shifts were 0.32 V off, where 0.25 was allowed and predicting no change gives 0.44. That supports a large change's direction, and not its size. The other quantities are unchecked. No measured shift was compared for Li. Measured with Sc alone, in other stacks: −0.05 V for a whole film of its oxide, with fixed charge taken out (Adachi et al., ECS Transactions 11(4), 157, 2007).", "limits": "There is no silicon channel, gate metal or fixed charge, and the layer was put at the interface by hand. The potentials have no explicit long-range electrostatics. PET-MAD's energies favour large dipoles more than r²SCAN's do, so it probably exaggerates differences between layers. The slab's free faces can set its gap. The melt's height is fixed by an assumed volume for each oxide, which the added thickness mostly repeats.", "note": "This is one small glass. Its step scatters from glass to glass by 0.6 to 1.2 V, depending on the layer, so only the mean of many is a prediction. A state's shares are as the DFT code divides it among the atoms, and another division would give other shares.", "zero_of_the_shifts": "The blank only adds HfO₂ to HfO₂, which should shift nothing, yet its vacuum step lies 0.26 ± 0.05 V from that of the stack with no layer, for an unknown cause. So the zero of these shifts is unsure by about that much, and those from the blank were mostly more negative than the measured ones.", "threshold_shift_of_all_cells_V": {"mean": -0.676, "standard_error": 0.066, "cells": 127, "mean_from_the_stack_with_no_layer": -0.414}, "r2SCAN": {"vacuum_step_hafnia_less_silica_eV": -0.921, "slab_gap_eV": 3.831, "highest_filled_state_shares": {"O": 0.93, "Si": 0.05, "Hf": 0.0, "Li": 0.01, "Sc": 0.0}, "lowest_empty_state_shares": {"O": 0.39, "Si": 0.0, "Hf": 0.61, "Li": 0.0, "Sc": 0.0}, "threshold_shift_V": 0.153, "largest_force_left_eV_per_angstrom": 0.088, "dopants": {"Li": {"effective_coordination_number": 2.94, "oxygen_bond_angstrom": 1.938, "share_of_its_oxygens_on_Si": 0.92, "share_of_its_oxygens_on_Hf": 0.15}, "Sc": {"effective_coordination_number": 4.43, "oxygen_bond_angstrom": 2.069, "share_of_its_oxygens_on_Si": 0.38, "share_of_its_oxygens_on_Hf": 0.62}}, "Si_O_Si_bridges": 41, "oxygens_on_one_Si": 14, "O_O_bonds": 0}, "structure_from_the_learned_potentials": {"cell_angstrom": [10.5, 10.5, 28.0], "elements": "O Si Si O O Si Si O O Si O O O O O O Si Si O O O O O Si O O O O O Si O O Si Si Si O O O O O Si O Si O O Si O Si O O O O O O Si Si Si O Si O Si O O O O O Si Si Si O O O O O Hf O O O O O Hf O Hf O Hf O O O O Hf O O O O O Hf O Hf Hf O Hf O O Hf Hf O O O O Hf O O Hf O O Hf Hf O Hf Hf O Hf Hf O O O Hf O O O O Hf O Hf O O Hf Hf O O O O O O Li Li Li Li Sc Li O O O Li O Sc O O", "tags": "10001001011011011111001100001111101001110010110010011001110010110010011122221221212122121122222112222121121211221221121211111121211221122211111111111111111111", "positions_angstrom": [[0.22, 3.64, 10.512], [0.858, 0.258, 6.684], [0.683, 7.931, 6.336], [0.767, 7.976, 7.967], [7.172, 4.016, 14.425], [5.648, 7.048, 6.591], [1.409, 3.101, 6.749], [4.122, 6.036, 12.908], [6.904, 7.275, 5.539], [5.893, 1.101, 13.298], [2.436, 0.122, 12.408], [8.52, 2.298, 8.212], [5.23, 2.453, 12.724], [4.367, 0.109, 10.619], [2.857, 6.079, 8.056], [10.488, 0.591, 14.903], [0.157, 9.512, 14.375], [7.266, 2.704, 15.44], [8.709, 7.566, 11.498], [2.172, 9.179, 10.144], [10.346, 3.455, 6.491], [1.143, 9.414, 5.802], [4.933, 10.49, 13.909], [1.772, 1.591, 12.262], [4.306, 6.373, 5.935], [8.108, 4.556, 6.99], [7.948, 8.412, 7.623], [8.141, 2.042, 5.739], [9.583, 8.644, 15.319], [7.531, 2.526, 9.487], [8.436, 2.387, 10.816], [10.068, 9.318, 9.882], [4.522, 7.029, 11.7], [8.178, 8.204, 6.003], [5.978, 0.189, 10.571], [1.36, 10.481, 8.207], [1.685, 6.778, 5.808], [2.755, 4.503, 10.104], [6.53, 9.451, 9.648], [2.049, 2.595, 13.474], [8.206, 0.493, 6.292], [6.148, 6.028, 7.739], [8.433, 4.624, 13.558], [6.993, 0.261, 7.387], [10.194, 9.282, 12.873], [3.188, 9.684, 11.266], [1.627, 2.932, 8.336], [8.802, 3.104, 6.815], [2.386, 2.166, 10.839], [5.395, 8.51, 7.32], [6.852, 3.969, 9.241], [0.16, 1.47, 11.926], [3.937, 6.721, 10.243], [9.749, 0.4, 6.806], [2.838, 5.842, 6.462], [1.7, 3.328, 9.898], [7.628, 6.484, 11.162], [6.126, 7.044, 11.418], [6.639, 9.308, 8.056], [1.596, 1.596, 6.116], [9.796, 2.81, 11.559], [2.412, 4.269, 6.176], [3.902, 8.497, 12.102], [6.272, 1.548, 9.717], [9.667, 7.594, 5.813], [8.064, 9.692, 5.298], [2.547, 6.101, 9.677], [0.899, 9.18, 9.058], [7.376, 5.182, 8.308], [8.007, 6.114, 9.534], [9.458, 3.512, 12.959], [1.205, 6.665, 10.258], [4.608, 6.539, 20.891], [4.278, 8.289, 22.702], [3.129, 10.039, 22.276], [7.087, 4.789, 22.656], [8.75, 2.732, 16.125], [9.531, 8.292, 22.699], [7.129, 10.043, 20.696], [0.884, 3.042, 16.705], [0.466, 1.29, 21.17], [3.516, 9.934, 17.045], [5.722, 4.789, 21.178], [0.521, 6.757, 17.03], [3.132, 3.039, 22.274], [1.834, 4.795, 22.652], [6.084, 6.545, 16.935], [7.135, 6.533, 20.694], [4.183, 4.572, 15.145], [7.14, 9.968, 18.566], [4.605, 3.039, 20.883], [4.604, 10.042, 20.892], [9.856, 6.543, 20.886], [1.833, 1.29, 22.642], [9.53, 4.795, 22.702], [2.135, 10.014, 18.602], [3.191, 8.25, 18.79], [8.385, 6.54, 22.279], [5.72, 1.292, 21.181], [9.528, 1.285, 22.698], [8.384, 3.04, 22.284], [5.915, 9.934, 16.999], [1.88, 3.043, 20.69], [1.92, 2.913, 18.626], [5.02, 4.751, 17.137], [7.136, 3.04, 20.698], [3.217, 1.258, 18.774], [9.856, 3.044, 20.894], [0.608, 1.39, 18.895], [2.6, 3.268, 15.287], [9.85, 10.04, 20.881], [7.089, 8.289, 22.648], [10.231, 4.998, 16.302], [1.88, 10.037, 20.689], [1.884, 6.539, 20.69], [10.135, 1.272, 16.71], [7.324, 6.388, 18.546], [4.274, 1.294, 22.702], [4.657, 8.151, 17.329], [3.132, 6.538, 22.277], [3.45, 1.49, 15.659], [4.687, 1.197, 17.335], [1.896, 6.646, 18.575], [7.041, 1.437, 14.458], [3.521, 3.392, 17.456], [8.784, 0.058, 17.546], [0.471, 4.794, 21.175], [3.517, 6.159, 17.427], [1.837, 8.292, 22.646], [9.28, 5.479, 14.63], [0.679, 8.333, 19.049], [8.383, 10.039, 22.278], [7.086, 1.294, 22.657], [9.948, 8.548, 17.264], [5.944, 8.237, 19.036], [4.276, 4.785, 22.697], [0.47, 8.293, 21.171], [5.718, 8.291, 21.178], [1.578, 5.089, 15.201], [5.958, 1.104, 18.985], [5.876, 4.902, 18.963], [8.755, 5.384, 17.622], [8.365, 8.156, 18.39], [6.039, 2.851, 16.535], [8.67, 8.326, 13.206], [4.294, 2.768, 11.163], [0.139, 7.834, 11.396], [9.771, 10.26, 11.433], [3.38, 9.907, 14.906], [5.298, 4.235, 13.507], [4.073, 7.951, 15.395], [1.095, 4.775, 18.949], [6.67, 0.286, 12.019], [9.02, 7.87, 9.487], [1.662, 8.96, 14.603], [3.179, 6.342, 14.672], [7.734, 5.243, 12.232], [0.81, 10.047, 17.114]]}, "structure_after_r2SCAN": {"cell_angstrom": [10.5, 10.5, 28.0], "elements": "O Si Si O O Si Si O O Si O O O O O O Si Si O O O O O Si O O O O O Si O O Si Si Si O O O O O Si O Si O O Si O Si O O O O O O Si Si Si O Si O Si O O O O O Si Si Si O O O O O Hf O O O O O Hf O Hf O Hf O O O O Hf O O O O O Hf O Hf Hf O Hf O O Hf Hf O O O O Hf O O Hf O O Hf Hf O Hf Hf O Hf Hf O O O Hf O O O O Hf O Hf O O Hf Hf O O O O O O Li Li Li Li Sc Li O O O Li O Sc O O", "tags": "10001001011011011111001100001111101001110010110010011001110010110010011122221221212122121122222112222121121211221221121211111121211221122211111111111111111111", "positions_angstrom": [[0.306, 3.525, 10.54], [0.858, 0.258, 6.684], [0.683, 7.931, 6.336], [0.767, 7.976, 7.967], [7.364, 3.844, 14.365], [5.648, 7.048, 6.591], [1.409, 3.101, 6.749], [4.154, 5.874, 12.79], [6.904, 7.275, 5.539], [6.134, 0.919, 13.216], [2.535, -0.031, 12.389], [8.52, 2.298, 8.212], [5.404, 2.248, 12.671], [4.446, 0.042, 10.625], [2.857, 6.079, 8.056], [10.928, 0.222, 14.681], [0.517, 9.122, 14.195], [7.568, 2.476, 15.283], [8.759, 7.513, 11.482], [2.22, 9.117, 10.091], [10.346, 3.455, 6.491], [1.143, 9.414, 5.802], [5.227, 10.277, 13.838], [1.804, 1.403, 12.169], [4.306, 6.373, 5.935], [8.108, 4.556, 6.99], [7.948, 8.412, 7.623], [8.141, 2.042, 5.739], [9.869, 8.325, 15.107], [7.538, 2.525, 9.486], [8.464, 2.354, 10.793], [10.063, 9.309, 9.861], [4.598, 6.9, 11.641], [8.178, 8.204, 6.003], [6.058, 0.134, 10.54], [1.36, 10.481, 8.207], [1.685, 6.778, 5.808], [2.841, 4.406, 10.09], [6.576, 9.386, 9.64], [2.128, 2.437, 13.328], [8.206, 0.493, 6.292], [6.148, 6.028, 7.739], [8.602, 4.478, 13.489], [6.993, 0.261, 7.387], [10.514, 8.95, 12.708], [3.265, 9.562, 11.21], [1.627, 2.932, 8.336], [8.802, 3.104, 6.815], [2.434, 1.997, 10.752], [5.395, 8.51, 7.32], [6.852, 3.969, 9.241], [0.195, 1.264, 11.83], [4.011, 6.649, 10.177], [9.749, 0.4, 6.806], [2.838, 5.842, 6.462], [1.774, 3.241, 9.9], [7.719, 6.394, 11.147], [6.201, 6.873, 11.395], [6.639, 9.308, 8.056], [1.596, 1.596, 6.116], [9.866, 2.644, 11.515], [2.412, 4.269, 6.176], [4.008, 8.389, 12.038], [6.288, 1.524, 9.713], [9.667, 7.594, 5.813], [8.064, 9.692, 5.298], [2.61, 6.005, 9.672], [0.899, 9.18, 9.058], [7.376, 5.182, 8.308], [8.072, 6.083, 9.505], [9.579, 3.307, 12.942], [1.273, 6.54, 10.277], [4.905, 6.189, 20.619], [4.575, 7.938, 22.43], [3.426, 9.688, 22.004], [7.384, 4.439, 22.383], [9.079, 2.483, 15.908], [9.828, 7.941, 22.427], [7.427, 9.692, 20.424], [1.17, 2.689, 16.486], [0.763, 0.939, 20.897], [3.811, 9.617, 16.785], [6.02, 4.438, 20.905], [0.769, 6.423, 16.815], [3.43, 2.688, 22.001], [2.132, 4.444, 22.38], [6.375, 6.229, 16.664], [7.432, 6.183, 20.422], [4.405, 4.325, 14.921], [7.434, 9.641, 18.296], [4.903, 2.689, 20.611], [4.901, 9.691, 20.619], [10.154, 6.192, 20.614], [2.13, 0.939, 22.37], [9.827, 4.444, 22.43], [2.439, 9.681, 18.34], [3.482, 7.915, 18.515], [8.683, 6.189, 22.007], [6.018, 0.941, 20.908], [9.825, 0.934, 22.425], [8.681, 2.69, 22.012], [6.223, 9.616, 16.729], [2.177, 2.693, 20.417], [2.214, 2.574, 18.367], [5.296, 4.457, 16.846], [7.433, 2.689, 20.426], [3.511, 0.932, 18.502], [10.153, 2.693, 20.622], [0.908, 1.026, 18.622], [2.866, 3.007, 15.089], [10.147, 9.689, 20.609], [7.386, 7.938, 22.376], [10.481, 4.625, 16.121], [2.177, 9.686, 20.416], [2.182, 6.188, 20.417], [10.464, 0.924, 16.47], [7.58, 6.069, 18.298], [4.572, 0.943, 22.429], [4.958, 7.844, 17.054], [3.429, 6.188, 22.005], [3.651, 1.205, 15.458], [4.984, 0.866, 17.073], [2.181, 6.312, 18.298], [7.365, 1.233, 14.276], [3.796, 3.137, 17.242], [9.08, -0.25, 17.29], [0.768, 4.443, 20.902], [3.762, 5.894, 17.056], [2.134, 7.941, 22.374], [9.479, 5.322, 14.535], [0.978, 7.996, 18.794], [8.681, 9.688, 22.006], [7.383, 0.943, 22.384], [10.234, 8.202, 17.051], [6.228, 7.914, 18.769], [4.574, 4.434, 22.424], [0.767, 7.942, 20.899], [6.015, 7.94, 20.905], [1.777, 4.79, 15.061], [6.237, 0.758, 18.724], [6.123, 4.597, 18.697], [9.032, 5.056, 17.464], [8.638, 7.835, 18.141], [6.319, 2.543, 16.351], [9.009, 7.967, 13.298], [4.399, 2.396, 11.096], [0.221, 7.631, 11.332], [9.687, 10.017, 11.504], [3.617, 9.609, 14.667], [5.473, 4.056, 13.338], [4.422, 7.714, 15.121], [1.381, 4.439, 18.674], [6.878, 0.16, 11.911], [8.96, 7.917, 9.477], [1.967, 8.416, 14.432], [3.286, 6.176, 14.582], [7.91, 5.126, 12.177], [1.11, 9.684, 16.863]]}, "run_times": ["melt and quench of 2 cells with the learned potential PET-MAD, 64 runs (158 atoms): 2,094 to 6,253 s each on 4 vCPUs (AMD EPYC, Intel Xeon).", "r²SCAN relaxation, 127 runs (158 atoms): 86 to 1,004 s each on 16 vCPUs (AMD EPYC, Intel Xeon).", "HSE06 single point, 4 runs (158 atoms): 359 to 595 s each on 16 vCPUs (AMD EPYC, Intel Xeon)."]}